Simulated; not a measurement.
{"formula": "LiGeTaO5", "space_group": "P2_1/c", "property": "electric field gradients and quadrupole couplings", "method": {"name": "r²SCAN", "program": "dft", "known_error": "In our tests on 74 crystals, 83 quadrupole couplings of various elements lay typically 10% from the measured ones, and within 25% four times in five, though small ones can be far off."}, "notes": ["The gradients are for atoms at rest. Vzz is the tensor's principal value of largest size. A coupling is the size of eQVzz/h, for the isotope's tabulated quadrupole moment Q (Stone, IAEA, INDC(NDS)-0833, 2021). A site's number counts its element's sites in the structure's order.", "Spin–orbit coupling is left out, which can move the gradients at and beside Ta. In our tests it moved some heavy elements' by next to nothing, and Bi's in Bi₂Se₃ by over half.", "The remaining notes are on the crystal's structure and ground state.", "In a wide-gap oxide of Ti, V, Nb, Ta, Mo or W, the gap in r²SCAN is typically 0 to 15% below the measured edge of absorption, by our tests."], "values": {"sites": {"Li": {"Vzz_1e21_V_per_m2": -0.087, "asymmetry": 0.14, "Vzz_axis": "at 20° to its shortest bond (to O)", "isotope": "7Li", "quadrupole_coupling_size_MHz": 0.084, "highest_NQR_line_MHz": 0.042}, "Ge": {"Vzz_1e21_V_per_m2": -3.19, "asymmetry": 0.28, "isotope": "73Ge", "quadrupole_coupling_size_MHz": 15.1, "highest_NQR_line_MHz": 2.5}, "Ta": {"Vzz_1e21_V_per_m2": -10.6, "asymmetry": 0.5, "isotope": "181Ta", "quadrupole_coupling_size_MHz": 809, "highest_NQR_line_MHz": 169}, "O1": {"Vzz_1e21_V_per_m2": 8.97, "asymmetry": 0.24, "isotope": "17O", "quadrupole_coupling_size_MHz": 5.55, "highest_NQR_line_MHz": 1.65}, "O2": {"Vzz_1e21_V_per_m2": 9.59, "asymmetry": 0.12, "isotope": "17O", "quadrupole_coupling_size_MHz": 5.94, "highest_NQR_line_MHz": 1.78}, "O3": {"Vzz_1e21_V_per_m2": 8.57, "asymmetry": 0.02, "isotope": "17O", "quadrupole_coupling_size_MHz": 5.3, "highest_NQR_line_MHz": 1.59}, "O4": {"Vzz_1e21_V_per_m2": -1.82, "asymmetry": 0.44, "isotope": "17O", "quadrupole_coupling_size_MHz": 1.12, "highest_NQR_line_MHz": 0.326}, "O5": {"Vzz_1e21_V_per_m2": 9.14, "asymmetry": 0.25, "isotope": "17O", "quadrupole_coupling_size_MHz": 5.66, "highest_NQR_line_MHz": 1.68}}}, "structure": {"cell": {"a": 7.597, "b": 8.067, "c": 7.535, "beta": 119.61}, "sites": [["Li", "4e", 0.25, 0.0585, 0.4551], ["Ge", "4e", 0.2498, 0.1126, 0.0082], ["Ta", "4e", 0.2495, 0.7411, 0.2421], ["O", "4e", 0.0516, 0.2443, 0.3994], ["O", "4e", 0.2456, 0.511, 0.6959], ["O", "4e", 0.2515, 0.5129, 0.3204], ["O", "4e", 0.2512, 0.6809, 0.9993], ["O", "4e", 0.449, 0.2451, 0.6005]], "relaxed_in": "r²SCAN", "starting_structure": "a measured one from the Crystallography Open Database"}, "ground_state": {"method": "r²SCAN", "program": "dft", "energy_above_hull_meV_per_atom": 5, "magnetic_order": "none"}, "notes_on_the_results": {"notes": ["Among the atoms of Li, Vzz lies along 2 different directions."]}, "run_times": {"this_property": ["r²SCAN single point with electric field gradients (32 atoms, 90 k-points): 15 s on 16 vCPUs (AMD EPYC)."]}}